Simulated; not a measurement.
{"formula": "Ca8Mg2Pd", "space_group": "C2/m", "property": "optical response and colour of a metal", "method": {"name": "r²SCAN", "program": "dft", "known_error": "In our tests on 21 metals, its reflectance near 633 nm missed the measured one by 4 percentage points in the median, but by 19 to 28 in copper, TiN and AuAl₂, and in an earlier test by 38 in VN."}, "notes": ["The spectrum is that of independent particles, without local fields or spin–orbit coupling. The free electrons' damping isn't calculated, but taken as 0.1 eV. The transitions between bands are smeared by 0.1 eV, and their lifetimes, which would smooth peaks and dips, are left out.", "A reflectance is a flat surface's at normal incidence, and the colour is that of its mirror reflection in daylight. They and ε are means over polarisations. The film is free-standing and has that mean ε, and the sunlight is AM1.5G. The sphere is far smaller than the wavelength, and a value for a range is a mean over photon energy.", "The lowest plasmon is taken as the first energy at which ε₁ rises through zero with an ε₂ under 2, or under 5 if that zero is sharp. The strongest peak of energy loss can lie far higher. Over 8 eV ε₁ often grazes zero, so the plasmon can be many eV wide, and another zero could have counted. Its energy hasn't been tested against measurement."], "values": {"unscreened_plasma_energy_of_free_electrons_eV": 3.14, "least_unscreened_plasma_energy_over_polarisations_eV": 3.08, "polarisation_of_plasmon_and_onset": "none, as they are those of the mean ε", "lowest_plasmon_eV": 9.2, "interband_onset_eV": null, "reflectance_percent": {"450 nm": 48, "550 nm": 70, "633 nm": 73, "650 nm": 73}, "permittivity_at_633_nm": {"ε1": -8.3, "ε2": 5.2}, "interband_ε2": {"0.5 eV": 86, "0.75 eV": 39, "1 eV": 21, "1.25 eV": 13, "1.5 eV": 8.0, "2 eV": 4.9, "3 eV": 3.6, "5 eV": 3.0}, "plasmonic_quality_−ε1/ε2_at_633_nm": 1.6, "colour_CIELAB": {"L*": 86, "a*": -3, "b*": 18, "C*": 18}, "sunlight_absorbed_by_an_opaque_piece_percent": 28, "daylight_through_a_10_nm_film_percent": 60, "width_of_hyperbolic_range_eV": 0.0, "absorption_of_a_small_sphere_in_water_um2_per_um3": {"400 to 700 nm": 59, "700 to 1350 nm": 5.4}, "mean_interband_ε2_from_800_to_2500_nm": 28}, "structure": {"cell": {"a": 19.283, "b": 5.769, "c": 7.258, "beta": 110.02}, "sites": [["Ca", "4i", 0.0925, 0, 0.4121], ["Ca", "4i", 0.1412, 0, 0.9494], ["Ca", "4i", 0.2937, 0, 0.7189], ["Ca", "4i", 0.4845, 0, 0.2175], ["Mg", "4i", 0.319, 0, 0.2814], ["Pd", "2a", 0, 0, 0]], "relaxed_in": "r²SCAN", "starting_structure": "a calculated one from the Alexandria database"}, "ground_state": {"method": "r²SCAN", "program": "dft", "energy_above_hull_meV_per_atom": 56, "magnetic_order": "none"}, "notes_on_the_results": {"notes": ["The free electrons' plasma energy is 3.14 eV (3.2 along b, 3.1 at 18° from a and 3.1 at 39° from c). The mean ε₁ first rises through zero at 4.81 eV, but with an ε₂ of 2.7 that is too damped to count as a plasmon. With such a loss a zero counts only if its width is under a fifth of its energy, and this one's width is more than that energy. The lowest zero that is sharp, or has little loss, is the plasmon at 9.20 eV.", "Up to 8 eV, the mean ε₂ of the transitions between bands has a local peak of 3.5 at 5.5 eV. It is already over 1 at 0.3 eV, the lowest energy that is looked at, so no onset is given. A clear window, in which it stays under 1 just above the plasmon, is looked for only where the plasmon lies under 5 eV.", "At 633 nm, depending on the polarisation, the reflectance runs from 68 to 75%, a contrast of 7 points.", "Between 0.5 and 5 eV, a small sphere of it in water absorbs with its most prominent peak at 2.64 eV, where its cross-section for each volume is 88 μm² per μm³ and ε is −3.6 + 2.9i for the polarisation that absorbs most. The sphere's plasmon needs ε₁ near −3.5 and a small ε₂.", "From 4.52 eV to 5.27 eV, ε₁ is negative for one polarisation and positive for another. But to count as hyperbolic it has to be larger in size than ε₂ in both, and no such range is 0.05 eV wide. Within that stretch it comes nearest at 5.02 eV, where ε is −0.39 + 2.9i nearly perpendicular to the ab plane and 0.38 + 2.9i at 3° from a."]}, "run_times": {"this_property": ["r²SCAN single point with independent-particle optics (11 atoms, 200 k-points, 100-point k-mesh for the optics, 207 bands, k·p interpolation between the k-points): 71 s on 16 vCPUs (AMD EPYC)."]}}